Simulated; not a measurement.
{"material": "amorphous SiO₂/largely crystalline HfO₂ with an oxide layer of 75% Ag and 25% Ti", "family": "dipole layers between amorphous silica and largely crystalline hafnia", "design": {"dopant": "Ag", "codopant": "Ti", "share": 25}, "added_cations_1e14_per_cm2": {"Ag": 5.44, "Ti": 1.81}, "method": "Learned potentials made this structure. NEP89 quenched the two films, and PET-MAD relaxed them, and then, with every mass set to 25 u, melted the middle of the stack at 5000 K, held it at 3200 K for 4.5 ps, cooled it to 1400 K in 9 ps and then to 100 K, and relaxed it. r²SCAN at 500 eV (PAW, Γ point, dipole correction) then relaxed it for up to 12 steps, towards 0.12 eV/Å. Atoms tagged 0 stayed where the potentials put them, and those tagged 2 moved as one body. The undoped stacks' and crystalline oxides' values were calculated beforehand in the DFT code, with the same PAW files. A threshold shift is the vacuum step of a blank, which is the same stack with a layer of HfO₂, less this stack's.", "check_against_measurements": "This method missed its check: for six elements, differences between mean shifts were 0.32 V off, where 0.25 was allowed and predicting no change gives 0.44. That supports a large change's direction, and not its size. The other quantities are unchecked. No measured shift was compared for Ag. Measured with Ti alone, in other stacks: about +0.25 V for 1 nm of its oxide (Maeng et al., Applied Physics Letters 96, 082905, 2010).", "limits": "There is no silicon channel, gate metal or fixed charge, and the layer was put at the interface by hand. The potentials have no explicit long-range electrostatics. PET-MAD's energies favour large dipoles more than r²SCAN's do, so it probably exaggerates differences between layers. The slab's free faces can set its gap. The melt's height is fixed by an assumed volume for each oxide, which the added thickness mostly repeats.", "note": "This is one small glass. Its step scatters from glass to glass by 0.6 to 1.2 V, depending on the layer, so only the mean of many is a prediction. A state's shares are as the DFT code divides it among the atoms, and another division would give other shares.", "zero_of_the_shifts": "The blank only adds HfO₂ to HfO₂, which should shift nothing, yet its vacuum step lies 0.26 ± 0.05 V from that of the stack with no layer, for an unknown cause. So the zero of these shifts is unsure by about that much, and those from the blank were mostly more negative than the measured ones.", "threshold_shift_of_all_cells_V": {"mean": -0.882, "standard_error": 0.079, "cells": 122, "mean_from_the_stack_with_no_layer": -0.603}, "r2SCAN": {"vacuum_step_hafnia_less_silica_eV": -0.179, "slab_gap_eV": 2.368, "highest_filled_state_shares": {"O": 0.45, "Si": 0.0, "Hf": 0.01, "Ag": 0.53, "Ti": 0.01}, "lowest_empty_state_shares": {"O": 0.4, "Si": 0.02, "Hf": 0.03, "Ag": 0.5, "Ti": 0.06}, "threshold_shift_V": -0.589, "largest_force_left_eV_per_angstrom": 0.045, "dopants": {"Ag": {"effective_coordination_number": 2.15, "oxygen_bond_angstrom": 2.167, "share_of_its_oxygens_on_Si": 0.2, "share_of_its_oxygens_on_Hf": 0.7}, "Ti": {"effective_coordination_number": 3.85, "oxygen_bond_angstrom": 1.815, "share_of_its_oxygens_on_Si": 0.12, "share_of_its_oxygens_on_Hf": 0.75}}, "Si_O_Si_bridges": 47, "oxygens_on_one_Si": 2, "O_O_bonds": 0}, "structure_from_the_learned_potentials": {"cell_angstrom": [10.5, 10.5, 29.0], "elements": "O Si Si O O Si Si O O Si O O O O O O Si Si O O O O O Si O O O O O Si O O Si Si Si O O O O O Si O Si O O Si O Si O O O O O O Si Si Si O Si O Si O O O O O Si Si Si O O O O O Hf O O O O O Hf O Hf O Hf O O O O Hf O O O O O Hf O Hf Hf O Hf O O Hf Hf O O O O Hf O O Hf O O Hf Hf O Hf Hf O Hf Hf O O O Hf O O O O Hf O Hf O O Hf Hf O O O O O O O O O Ag O Ag O Ti Ag O Ag O Ti Ag Ag", "tags": "100010010110110111110011000011111010011100101100100110011100101100100111222212212121221211222221122221211212112212211212111111212112211222111111111111111111111", "positions_angstrom": [[1.218, 3.514, 11.05], [0.858, 0.258, 6.732], [0.683, 7.931, 6.384], [0.767, 7.976, 8.014], [6.234, 0.055, 12.233], [5.648, 7.048, 6.638], [1.409, 3.101, 6.797], [4.15, 5.996, 12.564], [6.904, 7.275, 5.586], [2.842, 10.44, 10.847], [0.205, 9.108, 12.536], [8.52, 2.298, 8.259], [7.812, 2.372, 12.66], [4.375, 10.401, 10.389], [2.857, 6.079, 8.104], [2.674, 10.118, 12.436], [2.503, 6.145, 12.376], [7.486, 1.014, 11.815], [8.714, 7.726, 11.512], [2.093, 9.14, 10.196], [10.346, 3.455, 6.538], [1.143, 9.414, 5.85], [2.188, 2.315, 13.274], [9.521, 9.13, 11.446], [4.306, 6.373, 5.982], [8.108, 4.556, 7.038], [7.948, 8.412, 7.671], [8.141, 2.042, 5.786], [8.72, 10.481, 11.824], [7.825, 2.714, 9.618], [4.762, 4.676, 16.136], [2.213, 6.168, 10.769], [5.154, 6.698, 11.474], [8.178, 8.204, 6.05], [5.614, 9.629, 11.016], [1.36, 10.481, 8.254], [1.685, 6.778, 5.856], [2.413, 1.402, 10.36], [6.559, 9.294, 9.73], [2.184, 7.537, 13.115], [8.206, 0.493, 6.34], [6.148, 6.028, 7.786], [8.949, 3.497, 12.152], [6.993, 0.261, 7.434], [1.734, 4.972, 13.14], [1.676, 9.075, 13.181], [1.627, 2.932, 8.384], [8.802, 3.104, 6.863], [10.028, 9.317, 9.927], [5.395, 8.51, 7.368], [6.852, 3.969, 9.289], [9.066, 3.083, 10.588], [4.638, 6.363, 9.989], [9.749, 0.4, 6.854], [2.838, 5.842, 6.51], [2.174, 2.928, 9.898], [8.148, 6.258, 11.109], [6.629, 6.159, 11.645], [6.639, 9.308, 8.103], [1.596, 1.596, 6.164], [1.293, 3.443, 12.692], [2.412, 4.269, 6.224], [5.14, 8.286, 11.77], [7.039, 1.501, 10.323], [9.667, 7.594, 5.86], [8.064, 9.692, 5.345], [3.25, 5.624, 9.606], [0.899, 9.18, 9.105], [7.376, 5.182, 8.355], [8.255, 6.029, 9.484], [10.212, 3.226, 13.108], [3.411, 4.011, 9.792], [4.562, 6.558, 21.844], [4.232, 8.307, 23.655], [3.083, 10.058, 23.229], [7.041, 4.808, 23.608], [0.745, 6.501, 17.985], [9.485, 8.31, 23.652], [7.083, 10.061, 21.649], [3.273, 8.299, 19.722], [0.42, 1.308, 22.122], [8.782, 3.169, 17.981], [5.676, 4.807, 22.13], [8.459, 8.251, 19.774], [3.086, 3.057, 23.226], [1.788, 4.813, 23.605], [9.63, 8.557, 16.147], [7.089, 6.552, 21.647], [5.043, 1.535, 16.098], [7.451, 10.084, 19.562], [4.559, 3.058, 21.836], [4.558, 10.06, 21.844], [9.81, 6.561, 21.839], [1.787, 1.308, 23.595], [9.484, 4.813, 23.655], [2.173, 9.996, 19.486], [5.918, 4.764, 19.96], [8.339, 6.558, 23.232], [5.674, 1.31, 22.134], [9.482, 1.304, 23.65], [8.338, 3.059, 23.237], [6.148, 10.093, 18.053], [1.834, 3.062, 21.642], [2.179, 3.047, 19.512], [4.642, 4.903, 18.232], [7.09, 3.058, 21.651], [3.607, 10.059, 17.932], [9.81, 3.062, 21.847], [0.71, 1.201, 19.852], [9.908, 1.494, 18.302], [9.804, 10.058, 21.834], [7.043, 8.307, 23.601], [9.96, 4.828, 18.455], [1.834, 10.055, 21.642], [1.838, 6.557, 21.642], [7.341, 3.114, 19.552], [7.324, 6.532, 19.552], [4.228, 1.312, 23.654], [4.827, 8.343, 18.204], [3.086, 6.557, 23.23], [6.144, 3.167, 17.884], [4.715, 1.251, 18.271], [2.11, 6.603, 19.502], [5.982, 6.533, 18.082], [0.696, 4.859, 20.033], [3.193, 4.879, 19.701], [0.425, 4.812, 22.128], [3.633, 3.03, 18.075], [1.791, 8.31, 23.599], [10.292, 1.053, 16.23], [0.696, 8.311, 19.952], [8.337, 10.057, 23.231], [7.04, 1.312, 23.61], [9.884, 8.17, 18.315], [5.963, 8.32, 19.968], [4.23, 4.804, 23.649], [0.424, 8.311, 22.124], [5.672, 8.309, 22.13], [3.464, 6.64, 17.836], [5.936, 1.391, 19.943], [8.494, 4.81, 19.884], [1.041, 9.595, 17.725], [9.036, 10.105, 18.21], [3.223, 1.242, 19.754], [8.459, 1.415, 19.788], [8.737, 6.463, 17.981], [8.802, 5.111, 12.059], [2.465, 7.505, 16.027], [7.243, 3.598, 15.051], [4.908, 6.518, 14.884], [1.644, 9.411, 14.764], [5.87, 3.25, 16.006], [5.249, 10.107, 14.965], [0.776, 3.166, 18.078], [3.51, 1.921, 14.74], [5.265, 8.276, 16.114], [0.348, 9.86, 16.061], [7.437, 8.369, 16.129], [8.869, 2.315, 15.29]]}, "structure_after_r2SCAN": {"cell_angstrom": [10.5, 10.5, 29.0], "elements": "O Si Si O O Si Si O O Si O O O O O O Si Si O O O O O Si O O O O O Si O O Si Si Si O O O O O Si O Si O O Si O Si O O O O O O Si Si Si O Si O Si O O O O O Si Si Si O O O O O Hf O O O O O Hf O Hf O Hf O O O O Hf O O O O O Hf O Hf Hf O Hf O O Hf Hf O O O O Hf O O Hf O O Hf Hf O Hf Hf O Hf Hf O O O Hf O O O O Hf O Hf O O Hf Hf O O O O O O O O O Ag O Ag O Ti Ag O Ag O Ti Ag Ag", "tags": "100010010110110111110011000011111010011100101100100110011100101100100111222212212121221211222221122221211212112212211212111111212112211222111111111111111111111", "positions_angstrom": [[1.199, 3.547, 11.02], [0.858, 0.258, 6.732], [0.683, 7.931, 6.384], [0.767, 7.976, 8.014], [6.214, 0.076, 12.206], [5.648, 7.048, 6.638], [1.409, 3.101, 6.797], [4.132, 6.009, 12.537], [6.904, 7.275, 5.586], [2.852, 10.461, 10.812], [0.213, 9.147, 12.516], [8.52, 2.298, 8.259], [7.804, 2.371, 12.646], [4.38, 10.392, 10.338], [2.857, 6.079, 8.104], [2.684, 10.172, 12.397], [2.497, 6.207, 12.368], [7.477, 1.018, 11.799], [8.733, 7.726, 11.504], [2.101, 9.147, 10.18], [10.346, 3.455, 6.538], [1.143, 9.414, 5.85], [2.226, 2.408, 13.227], [9.524, 9.139, 11.439], [4.306, 6.373, 5.982], [8.108, 4.556, 7.038], [7.948, 8.412, 7.671], [8.141, 2.042, 5.786], [8.702, 10.476, 11.811], [7.83, 2.72, 9.619], [4.847, 5.055, 16.097], [2.2, 6.215, 10.754], [5.148, 6.707, 11.47], [8.178, 8.204, 6.05], [5.608, 9.633, 11.002], [1.36, 10.481, 8.254], [1.685, 6.778, 5.856], [2.435, 1.43, 10.341], [6.569, 9.289, 9.726], [2.203, 7.612, 13.094], [8.206, 0.493, 6.34], [6.148, 6.028, 7.786], [8.936, 3.5, 12.155], [6.993, 0.261, 7.434], [1.681, 5.046, 13.102], [1.688, 9.146, 13.163], [1.627, 2.932, 8.384], [8.802, 3.104, 6.863], [10.025, 9.329, 9.916], [5.395, 8.51, 7.368], [6.852, 3.969, 9.289], [9.065, 3.088, 10.588], [4.636, 6.392, 9.975], [9.749, 0.4, 6.854], [2.838, 5.842, 6.51], [2.178, 2.952, 9.895], [8.15, 6.264, 11.103], [6.626, 6.172, 11.617], [6.639, 9.308, 8.103], [1.596, 1.596, 6.164], [1.284, 3.509, 12.662], [2.412, 4.269, 6.224], [5.143, 8.295, 11.76], [7.045, 1.502, 10.303], [9.667, 7.594, 5.86], [8.064, 9.692, 5.345], [3.245, 5.652, 9.615], [0.899, 9.18, 9.105], [7.376, 5.182, 8.355], [8.261, 6.029, 9.475], [10.217, 3.239, 13.087], [3.411, 4.037, 9.795], [4.67, 6.982, 21.811], [4.34, 8.731, 23.622], [3.191, 10.482, 23.196], [7.148, 5.232, 23.576], [0.842, 6.924, 17.963], [9.593, 8.735, 23.619], [7.191, 10.485, 21.616], [3.375, 8.718, 19.686], [0.527, 1.732, 22.09], [8.879, 3.594, 17.931], [5.784, 5.231, 22.098], [8.558, 8.673, 19.748], [3.194, 3.481, 23.194], [1.896, 5.237, 23.572], [9.683, 8.957, 16.134], [7.197, 6.976, 21.614], [5.073, 1.95, 16.093], [7.554, 10.512, 19.532], [4.667, 3.482, 21.803], [4.666, 10.485, 21.812], [9.918, 6.985, 21.806], [1.895, 1.732, 23.562], [9.592, 5.237, 23.622], [2.269, 10.415, 19.456], [6.026, 5.176, 19.919], [8.447, 6.982, 23.199], [5.782, 1.734, 22.101], [9.59, 1.728, 23.618], [8.446, 3.483, 23.204], [6.243, 10.518, 18.028], [1.942, 3.486, 21.61], [2.28, 3.466, 19.485], [4.744, 5.314, 18.212], [7.197, 3.482, 21.618], [3.693, 10.486, 17.903], [9.918, 3.486, 21.814], [0.818, 1.612, 19.803], [10.01, 1.921, 18.267], [9.912, 10.482, 21.801], [7.151, 8.732, 23.568], [10.058, 5.25, 18.431], [1.942, 10.479, 21.609], [1.946, 6.982, 21.61], [7.447, 3.535, 19.517], [7.422, 6.953, 19.519], [4.336, 1.736, 23.622], [4.924, 8.767, 18.186], [3.194, 6.981, 23.197], [6.25, 3.58, 17.838], [4.803, 1.667, 18.265], [2.21, 7.019, 19.479], [6.08, 6.949, 18.049], [0.805, 5.277, 19.997], [3.302, 5.298, 19.677], [0.533, 5.236, 22.095], [3.73, 3.447, 18.056], [1.899, 8.734, 23.566], [10.376, 1.439, 16.189], [0.801, 8.741, 19.92], [8.445, 10.481, 23.198], [7.148, 1.736, 23.577], [9.973, 8.586, 18.302], [6.068, 8.744, 19.93], [4.338, 5.228, 23.617], [0.531, 8.736, 22.091], [5.78, 8.733, 22.098], [3.569, 7.043, 17.819], [6.05, 1.822, 19.91], [8.605, 5.228, 19.855], [1.14, 9.98, 17.67], [9.14, 10.526, 18.195], [3.33, 1.659, 19.741], [8.577, 1.848, 19.752], [8.831, 6.884, 17.958], [8.795, 5.113, 12.049], [2.526, 7.907, 16.075], [7.265, 3.867, 14.889], [4.981, 6.912, 14.957], [1.652, 9.578, 14.717], [5.944, 3.628, 15.971], [5.411, 10.541, 14.994], [0.878, 3.582, 18.048], [3.548, 2.194, 14.718], [5.357, 8.7, 16.098], [0.422, 10.232, 16.025], [7.522, 8.771, 16.055], [8.836, 2.595, 15.336]]}, "run_times": ["melt and quench of 2 cells with the learned potential PET-MAD, 64 runs (159 atoms): 2,038 to 5,096 s each on 4 vCPUs (AMD EPYC, Intel Xeon).", "r²SCAN relaxation, 122 runs (159 atoms): 91 to 1,051 s each on 16 vCPUs (AMD EPYC, Intel Xeon).", "HSE06 single point, 4 runs (159 atoms): 439 to 852 s each on 16 vCPUs (AMD EPYC, Intel Xeon)."]}